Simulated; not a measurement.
{"title": "Diffusion of Al through Os, by vacancies", "series": ["Al in elemental metals, on the host's site", "Guests in Os, on the host's site"], "method": "Plane-wave PAW DFT in our DFT code, in a neutral periodic cell of the ideal crystal, of fixed size, at 0 K, with no zero-point energy or spin–orbit coupling. The learned potential PET-OMat-S 1.0 proposed starting structures, and gives none of the values. r²SCAN relaxed them with quicker settings: a 3×3×2 k-mesh, a smearing of 0.2 eV, coarser grids, larger cores for a host's late metals, and plane waves that fade out around 390 eV. r²SCAN's energies are single points at those structures, on a 6×6×5 mesh (interpolated from a coarser one) with that cutoff at 570 eV and a search for lower electronic and magnetic states, and are extrapolated from a smearing of 0.1 eV to none. PBEsol, RPBE and optB86b-vdW gave single points on the coarse mesh, with spin only where r²SCAN has moments and with those structures stretched to each one's own lattice, and take r²SCAN's correction for the mesh.", "search": "The potential found 7 forms and tried 25 paths between them. r²SCAN then made 8 relaxations, screened the saddles that could matter by single points, and made 8 climbing-image elastic bands, from bent starts. No saddle's vibrations were calculated. The search allows one vacancy, within 4.9 Å of the guest, and at most one host atom on a wrong site, so it leaves out clusters of vacancies. This is diffusion through the perfect lattice, while in a real film grain boundaries are often much faster.", "definitions": "The migration barrier is the highest saddle of the lowest path found on which the guest can travel without end, over the defect's lowest form. The pair has to travel as a whole, so the vacancy must also get round the guest, or leave it and come back. A binding energy is positive where the two attract. The activation energies are the highest saddle over the lone guest on its site, with and without the cost of making the vacancy, and hold at low temperature while few guests are paired. But where a vacancy costs less than the binding energy, most guests on these sites are paired in equilibrium, so the one with equilibrium vacancies counts from the pair, and equals the migration barrier. Clusters aren't allowed for. A guest that prefers another sort of site has to pay that difference too. A removed host atom joins the host. A relaxation volume is by how much the defect would swell the crystal at a fixed shape (which the bulk modulus also assumes), and directions are on the conventional cell's three axes.", "known_errors": "Against measurements, the main method's activation energies were 7% off on average (0.23 eV, and at worst 32% too low, for Pt in Pt) for self-diffusion in 9 metals, and 6% off on average (0.22 eV, and at worst 17% too high, for Al in Zr) for 14 solutes in Ni, W, Ti and Zr. Differences between guests in one host were off by 0.28 eV, which is 74% of their mean size, and 10 of the 11 over 0.3 eV had the right sign. That misses our mark for the differences. The barrier wasn't checked apart from the other terms. In tests, a final mesh 1.6 times as dense moved 9 barriers by 0.01 eV on average (0.4% of their size, and 0.03 eV at most), and 21 vacancies' formation energies by 0.03 eV on average (1.4% of their size, and 0.13 eV at most). Cells of twice the size moved 14 barriers by 0.09 eV on average (3.0% of their size, and 0.39 eV at most), and 12 vacancies' formation energies by 0.07 eV on average (2.3% of their size, and 0.29 eV at most). VASP in our DFT code's place moved 7 barriers by 0.01 eV on average (0.3% of their size, and 0.02 eV at most), and 4 vacancies' formation energies by 0.01 eV on average (0.3% of their size, and 0.02 eV at most). The search can miss a lower path or form. Of 53 routes that a test searched again, twice as hard and with other potentials, 4 ended with a saddle or a resting form over 0.1 eV lower, and 2 with one that much higher, by up to 23% of the barrier. Binding energies are less sure in proportion. The denser mesh moved 7 of them by 0.03 eV on average (9% of their size, and 0.06 eV at most), and the larger cells moved 10 by 0.04 eV (10%, and 0.14 eV at most).", "host": {"name": "Os", "structure": "hexagonal close-packed", "space_group": "P6_3/mmc (194)", "r²SCAN lattice constants, Å": [2.738, 2.738, 4.318], "r²SCAN bulk modulus, GPa": 427, "supercell": "96 sites, at least 10.95 Å from their images"}, "values": {"migration barrier, eV": {"r²SCAN": 3.05, "PBEsol": 3.1, "RPBE": 2.85, "optB86b-vdW": 2.92}, "vacancy's formation energy, eV": {"r²SCAN": 3.27, "PBEsol": 3.48, "RPBE": 3.08, "optB86b-vdW": 3.31}, "activation energy with equilibrium vacancies, eV": {"r²SCAN": 5.94, "PBEsol": 6.18, "RPBE": 5.57, "optB86b-vdW": 5.86}, "binding energy of the lowest pair, eV": {"r²SCAN": 0.38, "PBEsol": 0.4, "RPBE": 0.36, "optB86b-vdW": 0.37}, "activation energy at a fixed concentration of vacancies, eV": {"r²SCAN": 2.67, "PBEsol": 2.7, "RPBE": 2.49, "optB86b-vdW": 2.56}, "r²SCAN binding energy of a pair 4.71 Å apart, partly with the quicker settings, eV": 0.02, "the path's highest hop that moves the guest": {"in which": "the guest moves 2.5 Å", "its top over the lowest pair, eV": {"r²SCAN": 0.88, "PBEsol": 0.89, "RPBE": 0.83, "optB86b-vdW": 0.82}}, "directions": "That barrier is for travel within the (0 0 1) plane or any equivalent. A vacancy that goes further than 4.9 Å from the guest wasn't tried, and might open more directions at that barrier.", "migration barrier in all three dimensions (an upper bound), eV": {"r²SCAN": 3.11, "PBEsol": 3.17, "RPBE": 2.92, "optB86b-vdW": 2.98}, "agreement": "r²SCAN, PBEsol, RPBE and optB86b-vdW put the migration barrier from 2.85 to 3.10 eV, a spread of 8% of r²SCAN's value."}, "rates": {"about": "Each is log₁₀ of a rate in s⁻¹, as ν exp(−E/kT) with that functional's energy. ν is 3.3 THz, the frequency in a sine-shaped well of the limiting hop's r²SCAN height, length and mass. That leaves out the entropy and the number of equivalent hops, which can add two or more decades, and an error of 0.1 eV is 0.75 decades at 400 °C.", "one pair's passages over the highest saddle": {"100 °C": {"r²SCAN": -28.6, "PBEsol": -29.4, "RPBE": -26.0, "optB86b-vdW": -27.0}, "400 °C": {"r²SCAN": -10.3, "PBEsol": -10.7, "RPBE": -8.8, "optB86b-vdW": -9.4}, "800 °C": {"r²SCAN": -1.8, "PBEsol": -2.1, "RPBE": -0.9, "optB86b-vdW": -1.2}}, "one guest atom's, with equilibrium vacancies": {"100 °C": {"r²SCAN": -67.7, "PBEsol": -71.0, "RPBE": -62.7, "optB86b-vdW": -66.7}, "400 °C": {"r²SCAN": -32.0, "PBEsol": -33.8, "RPBE": -29.2, "optB86b-vdW": -31.4}, "800 °C": {"r²SCAN": -15.4, "PBEsol": -16.5, "RPBE": -13.6, "optB86b-vdW": -15.0}}}, "the lowest form, in r²SCAN": {"form": "The guest is on a site of Os, 0.09 Å from its centre. Empty site: Os (2.6 Å from the guest).", "guest's nearest atoms' distances, Å": {"Os": [2.66, 2.66, 2.69, 2.69, 2.74, 2.74, 2.74, 2.76, 2.76, 2.81, 2.81]}, "guest's Bader charge, e": 2.2, "guest's Bader volume, Å³": 4.8, "guest's moment, μB": 0.0, "relaxation volume, Å³": -3.7, "atoms around the guest (x y z from it, Å)": "Os -0.05 1.60 2.12; Os -1.41 -0.75 2.12; Os 2.69 0.00 -0.07; Os 1.34 -2.33 -0.07; Os 1.32 -0.76 -2.27; Os 1.33 2.39 -0.05; Os -1.41 -2.35 -0.05; Os -0.05 1.60 -2.24; Os -1.41 -0.76 -2.24; Os -1.44 2.41 -0.07; Os -2.81 0.04 -0.07"}, "the highest saddle, in r²SCAN": {"on a hop in which": "an atom of Os moves 2.73 Å", "that atom's nearest atoms' distances, Å": {"Os": [2.44, 2.51, 2.52, 2.84, 2.84, 2.88, 2.88], "Al": [2.46]}, "guest's nearest atoms' distances, Å": {"Os": [2.46, 2.57, 2.62, 2.62, 2.7, 2.7, 2.74, 2.74, 2.76, 2.8, 2.8]}, "guest's Bader charge, e": 2.24, "guest's Bader volume, Å³": 4.2, "guest's moment, μB": 0.0, "relaxation volume, Å³": -1.5, "atoms around the guest (x y z from it, Å)": "Os 0.00 -1.00 2.24; Os 0.00 1.53 -2.06; Os -1.37 -0.89 -2.05; Os 1.37 -0.89 -2.05; Os -1.39 2.31 0.16; Os 1.39 2.31 0.16; Os 2.73 -0.11 0.15; Os -2.73 -0.11 0.15; Os 0.00 1.50 2.32; Os -1.34 -2.45 0.20; Os 1.34 -2.45 0.20"}, "path": {"about": "Energies here are r²SCAN's with the quicker settings, over form A, which is the lowest with the final ones. These hops can be repeated without end, and each round advances the guest by 1.37 Å along [0 1 0] on average.", "forms": {"A": {"energy, eV": 0.0, "form": "The guest is on a site of Os, 0.09 Å from its centre. Empty site: Os (2.6 Å from the guest)."}}, "hops": [{"from": "A", "to": "A", "in which": "an atom of Os moves 2.73 Å", "top, eV": 3.11}, {"from": "A", "to": "A", "in which": "the guest moves 2.5 Å", "top, eV": 0.9}]}, "run_times": ["r²SCAN relaxation of the perfect supercell, in our DFT code (96 atoms): 90 s on 16 vCPUs (AMD EPYC).", "r²SCAN single points at the full cutoff, on the fine mesh with a search for lower electronic states, and on the coarse mesh, in our DFT code, 6 runs (95 to 96 atoms): 1,422 to 2,639 s each on 16 vCPUs (AMD EPYC).", "single points in PBEsol, RPBE, optB86b-vdW, in our DFT code, 3 runs (95 to 96 atoms): 238 to 456 s each on 8 vCPUs (AMD EPYC).", "relaxations of a reference crystal or molecule in each functional, in our DFT code, 4 runs (2 to 4 atoms): 8 to 20 s each on 8 vCPUs (AMD EPYC).", "a search for forms and paths with the learned potential PET-OMat-S 1.0, which only proposes structures (95 atoms): 133 s on 8 vCPUs (Intel Xeon).", "a stretch of the search for the lowest path, which is many r²SCAN relaxations and elastic bands, in our DFT code, 2 runs (95 atoms): 2,449 to 2,778 s each on 16 vCPUs (AMD EPYC).", "r²SCAN single points at the full cutoff, on the fine mesh with a search for lower electronic states, and on the coarse mesh, in our DFT code, 2 runs (95 atoms): 599 to 1,427 s each on 32 vCPUs (AMD EPYC).", "single points in PBEsol, RPBE, optB86b-vdW, in our DFT code (95 atoms): 1,619 s on 16 vCPUs (AMD EPYC).", "a search for single sites' forms with the learned potential PET-OMat-S 1.0, which only proposes structures, 2 runs (95 to 96 atoms): 44 to 122 s each on 4 vCPUs (AMD EPYC, Intel Xeon).", "r²SCAN relaxations of one site, in our DFT code, 2 runs (95 to 96 atoms): 135 to 214 s each on 8 vCPUs (AMD EPYC)."]}